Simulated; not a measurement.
{"formula": "BaLaCoTaO6", "space_group": "Cm", "property": "band gap", "method": {"name": "HSE06, without phonons or spin–orbit coupling, but for the values that name the coupling", "program": "dft", "known_error": "In our tests on 44 magnetic insulators of 3d metals, HSE06 missed the measured gap, mostly an edge of absorption, by 0.7 eV on average, and was usually too wide."}, "notes": ["Whether the gap is direct is judged in the zone of the magnetic cell, which is twice as large as the crystal's primitive cell and folds its bands.", "Excitations within a partly filled d shell can absorb light far below this gap.", "That is with the moments along c, and is only an estimate, since a magnet's band edges may be other states in the two methods.", "The remaining notes are on the crystal's structure and ground state.", "r²SCAN+U can choose the wrong magnetic order, or give one to a crystal that really has none."], "values": {"band_gap_eV": 4.01, "gap_type": "indirect", "least_direct_gap_eV": 4.19, "band_gap_with_spin_orbit_eV": 4.0, "sizes_of_the_largest_moments_within_atomic_spheres_μB": {"Co": 2.64}}, "structure": {"cell": {"a": 9.898, "b": 5.73, "c": 5.745, "beta": 125.54}, "sites": [["Ba", "2a", 0, 0, 0], ["La", "2a", 0.497, 0, 0.513], ["Co", "2a", 0.7491, 0, 0.2506], ["Ta", "2a", 0.2483, 0, 0.7487], ["O", "2a", 0.0082, 0, 0.4622], ["O", "2a", 0.4906, 0, 0.083], ["O", "4b", 0.214, 0.2571, 0.9405], ["O", "4b", 0.2894, 0.2292, 0.5338]], "relaxed_in": "r²SCAN+U (U = 2.3 eV on Co)", "starting_structure": "a calculated one from the Alexandria database"}, "ground_state": {"method": "r²SCAN+U", "program": "dft", "energy_above_hull_meV_per_atom": 30, "band_gap_eV": 3.08, "band_gap_with_spin_orbit_eV": 3.07, "magnetic_order": "antiferromagnetic"}, "notes_on_the_results": {"notes": ["The gap with spin–orbit coupling is HSE06's, less the 0.01 eV that the coupling takes from the gap in r²SCAN+U on this structure."]}, "run_times": {"this_property": ["HSE06 single point with band energies (20 atoms, 24 k-points, bands at 3 k-points, spin-polarised): 67 s on 16 vCPUs (AMD EPYC)."]}}